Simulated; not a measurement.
{"formula": "K3SrCe2S6", "space_group": "C2/m", "property": "plasma frequency and Fermi velocity", "method": {"name": "r²SCAN+rVV10", "program": "The DFT code and BoltzTraP2 26.3.1", "known_error": "In our tests on 28 metals, its plasma frequencies missed the measured ones by 13% in the median and were mostly too high, most of all in the magnets Fe and FeSn, at 1.7 and 2.6 times the measured."}, "notes": ["BoltzTraP2 interpolated the bands from 3706 irreducible k-points. The sums over the Fermi surface are at 300 K, without spin–orbit coupling, averaged over magnetic domains. The plasma frequency is Drude's, unscreened. All electrons are taken to have one mean free path λ, which isn't calculated. Correlations that make electrons heavier are left out.", "These are the figures of the magnetic order that is given, and can change much with that order.", "Where Ce's 4f states lie at the Fermi level, their correlation can make the real velocity and plasma frequency far lower.", "The remaining notes are on the crystal's structure and ground state.", "r²SCAN leaves the 4f electron of trivalent Ce at the Fermi level, which can make an insulator a metal. A partly filled 4f shell has several states in r²SCAN, and a calculation can end in one that is up to 0.1 eV per atom above the lowest.", "r²SCAN+rVV10 can give a metal moments that are too large, or that the real one lacks, and can choose the wrong order."], "caution": "Some of these results are doubtful; see the notes after them.", "structure": {"cell": {"a": 7.283, "b": 12.611, "c": 7.639, "beta": 108.6}, "sites": [["K", "2a", 0, 0, 0], ["K", "4g", 0, 0.3378, 0], ["Sr", "2d", 0, 0.5, 0.5], ["Ce", "4h", 0, 0.1673, 0.5], ["S", "4i", 0.2178, 0, 0.7084], ["S", "8j", 0.2458, 0.3238, 0.709]], "relaxed_in": "r²SCAN+rVV10", "starting_structure": "a calculated one from the Alexandria database"}, "values": {"plasma_frequency_eV": 0.12, "rms_fermi_velocity_1e5_m_per_s": 0.11, "resistivity_times_mean_free_path_1e-16_ohm_m2": 376, "lowest_plasma_frequency_eV": 0.01, "highest_plasma_frequency_eV": 0.19, "resistivity_times_mean_free_path_along_best_axis_1e-16_ohm_m2": 168, "resistivity_times_mean_free_path_along_worst_axis_1e-16_ohm_m2": null}, "ground_state": {"method": "r²SCAN+rVV10", "program": "dft", "energy_above_hull_meV_per_atom": 0, "magnetic_order": "antiferromagnetic", "kind_of_order_is_decided_in_this_method": false}, "notes_on_the_results": {"notes": ["The plasma frequency is 0.19 eV along b, 0.11 along a and 0.01 normal to the ab plane, with a root mean square of 0.12. On their own k-mesh, these sums have 1.42 states per eV and atom at the Fermi level.", "The resistivity times λ is 168 × 10⁻¹⁶ Ω m² along b, 499 along a and 27000 normal to the ab plane, with a harmonic mean of 376. A product of over 999 isn't given as a value, since it is only rough, and the k-mesh's noise can make it far too low.", "A plasma frequency under 0.2 eV may be mostly the k-mesh's noise.", "The remaining notes are on the crystal's structure and ground state.", "The magnetic order is undecided, since the states that were compared may fill their orbitals differently.", "The ground state's Fermi level lies less than 0.1 eV above a gap of about 1.3 eV, with 2 electrons between them for every 24 atoms, and less than 0.1 eV below a gap of about 0.6 eV, with 2 holes between them for every 24 atoms."]}, "run_times": {"this_property": ["r²SCAN+rVV10 single point with band energies, 17 runs (24 atoms, 144 k-points, spin-polarised): from 76 s (bands at 71 k-points) to 9.8 min (bands at 530 k-points) on 16 vCPUs, summing to 57 min.", "BoltzTraP2, band interpolation and Boltzmann transport, 4 runs (24 atoms, 4 bands): from 2 s (71 irreducible k-points) to 7 s (1,262 irreducible k-points) on 4 vCPUs, summing to 13 s.", "BoltzTraP2, band interpolation and Boltzmann transport (24 atoms, 4 bands, 3,706 irreducible k-points): 27 s on 32 vCPUs (Intel Xeon).", "Together these used 15 vCPU-hours."]}}